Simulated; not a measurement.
{"formula": "LiSCN", "space_group": "Pnma", "property": "surface energy and band edges", "of": {"face": "(1 1 1)", "termination": "half a plane of N, with C at 0.70 Å beneath it as cut"}, "method": {"name": "r²SCAN on a slab, with HSE06 for the band edges that are marked so", "program": "dft", "known_error": "In our tests on ten faces, ionisation energies were on average 0.4 eV off in HSE06 and 0.8 in r²SCAN, and up to 1.1 and 1.7 too low (MgO), and seven faces' affinities 0.3 and 0.4 eV off on average, and up to 0.9 and 1.2; the surface energy is untested."}, "notes": ["Layers, chains or molecules can stay where the learned potential left them, with forces under the limit, so the outer atoms' moves are unsure.", "The cut leaves half of one plane on each side, and a face that ends in a whole plane can have very different values.", "The cut breaks 7.3 Li–N (2.05 to 2.29 Å) and 4.9 Li–S (2.73 Å) bonds per nm², for the two new faces together.", "The slab is bare and stoichiometric. A learned potential (PET-OMat) chose its cut and starting positions, from which r²SCAN relaxed it, with its middle held. A reconstruction may have been missed.", "The remaining notes are on the crystal's structure and ground state.", "The gap in r²SCAN is typically 20 to 30% too narrow, by our tests."], "values": {"surface_energy_J_per_m2": 0.18, "ionisation_energy_eV": 6.19, "electron_affinity_eV": 2.23, "ionisation_energy_hse06_eV": 6.59, "electron_affinity_hse06_eV": 1.91, "gap_at_face_eV": 3.95, "tensile_surface_stress_averaged_over_directions_N_per_m": 0.1, "outer_atoms_move_out_from_slab_middle_A": {"N": -0.37}}, "structure": {"cell": {"a": 12.436, "b": 3.668, "c": 5.292}, "sites": [["Li", "4c", 0.0929, 0.25, 0.0463], ["C", "4c", 0.3892, 0.25, 0.114], ["N", "4c", 0.4412, 0.25, 0.3008], ["S", "4c", 0.3154, 0.25, 0.862]], "relaxed_in": "r²SCAN", "starting_structure": "a calculated one from the Materials Project", "slab": {"atoms": 96, "thickness_A": 17.6, "surface_cell": {"a": 6.44, "b": 12.97, "gamma": 80.7}}}, "ground_state": {"method": "r²SCAN", "program": "dft", "energy_above_hull_meV_per_atom": 122, "magnetic_order": "none"}, "notes_on_the_results": {"notes": ["Another cut of this face gives 0.12 J/m², as the mean of its two sides."]}, "run_times": {"this_property": ["The learned potential PET-OMat, first guess at the structure, which DFT may not use (16 atoms): 8 s on 4 vCPUs (AMD EPYC).", "The learned potential PET-OMat, screening and relaxations of candidate slabs, 3 runs (at most 128 atoms): from 37 s (1 face) to 11 min (13 faces) on 16 vCPUs, summing to 18 min.", "r²SCAN relaxation in a fixed cell, 7 runs (cell with vacuum): from 12 s (32 atoms, 20 k-points, 5 steps) to 45 s (96 atoms, 6 k-points, 5 steps) on 16 vCPUs, summing to 4.0 min.", "r²SCAN relaxation in a fixed cell (16 atoms, 20 k-points, cell with vacuum, 4 steps): 19 s on 4 vCPUs (AMD EPYC).", "r²SCAN single point, 8 runs (cell with vacuum): from 9 s (64 atoms, 2 k-points) to 34 s (96 atoms, 8 k-points) on 16 vCPUs, summing to 3.1 min.", "r²SCAN single point, 7 runs: from 7 s (16 atoms, 12 k-points, cell with vacuum) to 38 s (32 atoms, 24 k-points, cell with vacuum) on 4 vCPUs, summing to 2.2 min.", "r²SCAN single point (64 atoms, 8 k-points, cell with vacuum): 4 s on one H100 GPU.", "r²SCAN single point with band energies, 4 runs (cell with vacuum): from 21 s (32 atoms, 24 k-points, bands at 33 k-points) to 1.8 min (96 atoms, 8 k-points, bands at 17 k-points) on 16 vCPUs, summing to 4.3 min.", "r²SCAN single point with band energies, 2 runs (16 atoms, 30 k-points, bands at 1 k-point): 6 to 7 s each on 4 vCPUs (AMD EPYC).", "HSE06 single point with band energies (16 atoms, 30 k-points, bands at 6 k-points): 13 s on 16 vCPUs (AMD EPYC).", "HSE06 single point, 4 runs (cell with vacuum): from 14 s (16 atoms, 12 k-points) to 33 s (64 atoms, 2 k-points) on 16 vCPUs (AMD EPYC), summing to 1.8 min.", "Together these used 8.6 vCPU-hours and 4 s of an H100.", "These runs were for 4 cuts of its faces together."]}}